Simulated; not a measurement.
{"formula": "Cu2InGaO4", "space_group": "P-3m1", "property": "point defect", "of": {"defect": "In on Cu's site"}, "method": {"name": "r²SCAN supercell at one k-point, searched from several starting structures in PBEsol, relaxed in VASP, given its energies by single points in our DFT code, corrected for its size, and set against HSE06's band edges", "program": "VASP 6.6.1 for the supercells' structures, with our DFT code for their energies, our DFT code for the band edges and the permittivity, and pydefect 0.10.1 for the correction", "known_error": "This sort of defect wasn't checked systematically, but donors' levels deeper than 0.1 eV were 0.4 eV from measured ones on average, and anion vacancies' 0.6 eV; formation energies were 0.5 eV off for Schottky and Frenkel pairs, nearly all in halides, and a like calculation of neutral oxygen vacancies was 0.8 eV off. All those tests but the oxygen vacancies' had VASP's energies for the supercells, and not our DFT code's. The cells weren't relaxed again in our DFT code, which would usually change the energies only slightly. A capture's relaxation and emission peak are more sensitive to that."}, "notes": ["Charges from +2 to 0 were calculated, in a supercell of 96 atoms whose images lie 10.9 Å apart. There, at one mean-value k-point, away from Γ, VASP relaxed eight defect structures with PBEsol, and then, with r²SCAN, the best at each charge that the defect held. A relaxation stops, often at its first step in the second functional, once it is predicted to gain under 4 meV more in the first or 8 meV in the second, and that gain is counted. One that runs out of steps may have up to 50 meV left. The size correction (after Kumagai and Oba) uses a static permittivity of 6.7 to 11.0 by axis.", "The remaining notes are on the crystal's structure and ground state.", "r²SCAN binds monovalent Cu in oxides too weakly against divalent Cu and the metal, by about 0.1 eV for each Cu atom in our test against measurement. So it makes Cu₂O unstable against CuO and Cu, though the real one is stable.", "r²SCAN puts Cu's and Ag's filled d levels too high, so such a compound's gap is typically 0.8 to 1.5 eV too narrow, and can close."], "caution": "Some of these results are doubtful; see the notes after them.", "values": {"host_band_gap_eV": 1.86, "stable_charges": [2, 1, 0], "further_charges_may_be_stable": true, "transition_levels": [{"charges": "+2/+1", "above_valence_band_eV": 0.66, "below_conduction_band_eV": 1.2}, {"charges": "+1/0", "above_valence_band_eV": 1.23, "below_conduction_band_eV": 0.64}], "formation_energy_with_fermi_level_at_valence_band_top_eV": {"+2": 0.81, "+1": 1.48, "0": 2.71}, "formation_energy_with_fermi_level_in_mid_gap_eV": 2.41, "growth_for_these_energies": {"favours_the_defect": "most", "chemical_potentials_from_elements_at_0_K_eV": {"In": -2.31, "Cu": 0.0}, "in_equilibrium_with": ["the phases into which the crystal would decompose, in its place", "elemental Cu", "solid CuO from the Materials Project", "solid In₂O₃ from the Materials Project"]}, "unpaired_electrons": {"+2": 0, "+1": 1, "0": 0}, "capture_of_a_carrier": {"charge_before": 2, "captures": "electron", "zero_phonon_line_eV": 1.2, "relaxation_energy_eV": 0.28, "mean_phonon_energy_meV": 63, "huang_rhys_factor": null, "classical_barrier_to_nonradiative_capture_eV": null, "emission_peak_if_radiative_eV": 0.92, "emission_width_at_300_K_eV": 0.34}}, "structure": {"cell": {"a": 3.132, "c": 11.548}, "sites": [["Cu", "2d", "1/3", "2/3", 0.2584], ["In", "1a", 0, 0, 0], ["Ga", "1b", 0, 0, 0.5], ["O", "2d", "1/3", "2/3", 0.0992], ["O", "2d", "1/3", "2/3", 0.4177]], "relaxed_in": "r²SCAN", "starting_structure": "a calculated one from the Open Quantum Materials Database"}, "ground_state": {"method": "r²SCAN", "program": "our DFT code", "energy_above_hull_meV_per_atom": 66, "magnetic_order": "none"}, "notes_on_the_results": {"notes": ["Aligned by the mean electrostatic potential, HSE06's valence-band top lies 0.80 eV below r²SCAN's, and its conduction-band bottom 0.24 eV above r²SCAN's, whose gap is 0.83 eV with the supercell's settings. Unless it is said below, a deep level stays put while those edges move, so its depth changes by that edge's shift.", "The formation energies and levels are from single points in our DFT code with r²SCAN, at the same k-point, on the structures that VASP relaxed: the perfect cell's and the defect's at charges of +2, +1 and 0. The elements' energies are our DFT code's too, as the chemical potentials are. The structures, the spins, the orbitals that decide which states count and the relaxation that follows a capture are VASP's. So are r²SCAN's own gap and band edges above.", "At a charge of +2, it has 2 O at 2.03 Å, where Cu had 2 O at 1.84 Å, and lies 0.8 Å off the site. At a charge of +1, with one unpaired electron and 51% of the atoms' spin on two Cu and one In, it has 2 O at 2.09 Å, where Cu had 2 O at 1.84 Å, and lies 0.9 Å off the site. At a charge of 0, it has 2 O at 2.16 Å, where Cu had 2 O at 1.84 Å, and lies 0.9 Å off the site.", "These energies put the crystal 66 meV per atom above its competing phases of other formulas, so it is taken as level with them, which narrows the chemical potentials' range or fixes them.", "At a charge of +2 the defect can capture an electron from the conduction-band bottom, which frees 1.20 eV. The atoms then move, by 1.5 amu^½ Å in mass-weighted distance, and give 0.28 eV to phonons, so the emission peaks at 0.92 eV. Of that relaxation, 0.12 eV is the correction for the cell's size, mostly for the ions' polarisation beyond it. The motion and its forces are only those within the cell. By the forces that set off that motion, the phonons' mean energy is 63 meV. That makes the band 0.32 eV wide at half its height in the cold, and 0.34 eV at 300 K. The classical barrier to capture and the Huang–Rhys factor are too sensitive to the small forces that were left on the initial structure to be given. Any error in HSE06's gap passes into these energies. Stiff modes rule the phonons' mean energy, so a Huang–Rhys factor made from it would be a lower bound. In our tests in GaN, this method's emission peaks were 0.15 to 0.9 eV too low.", "No run was made at a negative charge, since the search stops where PBEsol shows no level of the defect's own for more electrons, so such a state isn't ruled out.", "O₂ is taken as no richer than at 1000 K and 1 bar, and all else is at 0 K. No growth is in equilibrium with so unstable a crystal. Its own atoms' chemical potentials are on average 0.07 eV higher than those that are used, and one element's may be many times that, which would shift the formation energies, but not the levels.", "The level (+2/+1) lies inside r²SCAN's own valence band, and would leave the gap if it moved with that edge to HSE06's. Only the nearest neighbours are listed, so longer bonds may be left out."]}, "run_times": {"this_property": ["Our DFT code, r²SCAN single point, 5 runs: from 7 s (8 atoms, 144 k-points) to 5.6 min (96 atoms, 1 k-point, spin-polarised, charged cell) on 4 vCPUs (Intel Xeon), summing to 10 min.", "Our DFT code, HSE06 single point with band energies (8 atoms, 225 k-points, bands at 3 k-points): 48 s on 16 vCPUs (AMD EPYC).", "Our DFT code, r²SCAN single point with band energies (8 atoms, 225 k-points, bands at 4 k-points): 7 s on 4 vCPUs (AMD EPYC).", "Our DFT code, r²SCAN DFPT Γ-point phonons, permittivity and Born charges with their ground state (8 atoms, 225 k-points, further k-points of its own for the field's response): 33 s on 16 vCPUs (AMD EPYC).", "pydefect, finite-size charge corrections, 8 runs: 2 to 4 s each on 4 vCPUs, summing to 21 s.", "Its runs, timed or not, include those on the perfect crystal, and any on an element, but not those behind its hull of competing phases."]}}